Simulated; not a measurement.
{"formula": "C14H12N2O", "space_group": "P-1", "property": "refractive index and optical absorption", "method": {"name": "r²SCAN+rVV10 by independent particles, moved to HSE06's gap, without excitons, local fields, phonons or spin–orbit coupling", "program": "dft", "known_error": "In our tests on three crystals of molecules or rare-gas atoms the refractive index was 6 to 9% too high, partly because their relaxed cells are denser than the measured ones."}, "notes": ["Local fields, which are strong in a molecule or a molecular ion, would lower the index most along its bonds, and can halve the birefringence, though they hardly changed a carbonate's.", "The onsets rest on HSE06's gap, which is too narrow in such crystals, and leave out excitons, which lower a real edge and so take back much of that error, or reverse it. In our two tests, that gap lay 0.3 and 0.4 eV above the measured edge of absorption.", "Coordinates of k are in the reciprocal axes of the conventional cell.", "The remaining notes are on the crystal's structure and ground state.", "In a crystal of molecules, the gap in r²SCAN+rVV10 was typically 35 to 45% narrower than by G₀W₀ in our tests."], "values": {"refractive_index_at_long_wavelengths": 1.81, "electronic_permittivity": 3.28, "refractive_index_at_589_nm": 1.88, "refractive_index_at_589_nm_by_polarisation": {"at 43° from c": 1.61, "at 45° from a": 1.95, "at 41° from b": 2.06}, "birefringence_at_long_wavelengths": 0.366, "birefringence_at_589_nm": 0.452, "abbe_number": 13, "onset_of_direct_absorption_at_1_per_μm_eV": 3.5, "onset_above_band_gap_eV": 0.04, "onset_of_direct_absorption_at_10_per_μm_eV": 3.54, "direct_absorption_at_589_nm_per_μm": 0, "efficiency_of_an_ideal_solar_cell_0.5_μm_thick_by_direct_absorption_percent": 1.2}, "structure": {"cell": {"a": 7.238, "b": 9.366, "c": 9.415, "alpha": 119.21, "beta": 95.59, "gamma": 88.77}, "sites": [["C", "2i", -0.0007, 0.118, 0.2993], ["C", "2i", 0.0263, 0.703, 0.266], ["C", "2i", 0.0404, 0.168, 0.7603], ["C", "2i", 0.0642, 0.979, 0.3081], ["C", "2i", 0.0754, 0.4588, 0.8058], ["C", "2i", 0.1962, 0.7267, 0.3583], ["C", "2i", 0.2104, 0.156, 0.9961], ["C", "2i", 0.2142, 0.1868, 0.8651], ["C", "2i", 0.2428, 0.9991, 0.3967], ["C", "2i", 0.2855, 0.5981, 0.3886], ["C", "2i", 0.3698, 0.1769, 0.0998], ["C", "2i", 0.3816, 0.238, 0.8392], ["C", "2i", 0.4585, 0.7445, 0.0586], ["C", "2i", 0.4635, 0.7739, 0.9278], ["H", "2i", -0.0205, 0.5592, 0.8412], ["H", "2i", 0.08, 0.1212, 0.0199], ["H", "2i", 0.1594, 0.4646, 0.7181], ["H", "2i", 0.1852, 0.5367, 0.4213], ["H", "2i", 0.1679, 0.4804, 0.9131], ["H", "2i", 0.3407, 0.5046, 0.2769], ["H", "2i", 0.3286, 0.7071, 0.081], ["H", "2i", 0.3637, 0.1559, 0.2029], ["H", "2i", 0.3381, 0.7591, 0.8482], ["H", "2i", 0.3853, 0.2616, 0.7378], ["H", "2i", 0.3998, 0.6498, 0.4853], ["H", "2i", 0.4265, 0.8791, 0.4795], ["O", "2i", 0.3486, 0.1218, 0.4503], ["N", "2i", 0.0492, 0.7633, 0.7009], ["N", "2i", 0.2941, 0.8693, 0.42]], "relaxed_in": "r²SCAN+rVV10", "starting_structure": "a measured one from the Crystallography Open Database"}, "ground_state": {"method": "r²SCAN+rVV10", "program": "dft", "energy_above_hull_meV_per_atom": 179, "magnetic_order": "none"}, "notes_on_the_results": {"notes": ["Every transition is moved up by 0.73 eV, which makes the least direct gap 3.50 eV, as in HSE06. The band gap in HSE06 is 3.46 eV, and without phonons nothing is absorbed between the two.", "The transition across r²SCAN+rVV10's least direct gap, at the zone-boundary point k = (0, 0, 0.5), is weak: its Kane energy 2|p|²/m is 0.67 eV, as a mean over polarisations. The first transition at that point whose mean Kane energy is 1 eV or more lies 0.80 eV higher. But absorption is strong just above that gap, so the transition across the least direct gap doesn't describe the edge.", "Some polarisation reaches 1 per μm at 3.50 eV, and at 3.71 eV all of them do, a spread of 0.20 eV. The first polarisation lies at 26° from b and the last at 36° from c, 84° apart.", "Up to 11 eV, the mean ε₂, smoothed by 0.1 eV, has 7 peaks, of which the lowest in energy and the most prominent are 3.6 at 3.8 eV, 2.1 at 4.3 eV, 4.1 at 5.8 eV and 1.7 at 9.0 eV.", "The remaining notes are on the crystal's structure and ground state.", "Its volume ends 8% smaller than in the measured structure from which it began. The calculation leaves out thermal and zero-point expansion."]}, "run_times": {"this_property": ["HSE06 single point with band energies (58 atoms, 24 k-points, bands at 4 k-points): 46 s on 32 vCPUs (Intel Xeon).", "r²SCAN+rVV10 single point with independent-particle optics (58 atoms, 36 k-points, 221 bands, k·p interpolation between the k-points): 91 s on 16 vCPUs (Intel Xeon).", "r²SCAN+rVV10 single point with independent-particle optics (58 atoms, 36 k-points, 1 k-point for the optics, 81 empty bands): 21 s on 16 vCPUs (Intel Xeon).", "Together these used 54 vCPU-minutes."]}}